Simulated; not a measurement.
{"formula": "YAl3N4", "space_group": "Cm", "property": "point defect", "of": {"defect": "Al on Y's site"}, "method": {"name": "DD-RSH-CAM supercell at one k-point, with the atoms relaxed from where r²SCAN left them after a search in PBEsol, and corrected for its size, with r²SCAN's changes of energy in a larger supercell of 144 atoms", "program": "VASP 6.6.1, with our DFT code for the band gap and the permittivities, and pydefect 0.10.1 for the correction", "known_error": "This sort of defect wasn't checked systematically, but donors' levels deeper than 0.1 eV were 0.4 eV from measured ones on average, and anion vacancies' 0.2 eV; those tests had no larger supercell and no relaxation in the hybrid."}, "notes": ["Charges from +2 to −2 were calculated, in a supercell of 72 atoms whose images lie 9.8 Å apart. There, at one mean-value k-point, away from Γ, VASP relaxed 24 defect structures with PBEsol, and then, with r²SCAN, the best at each charge that the defect held. A relaxation stops, often at its first step in the second functional, once it is predicted to gain under 4 meV more in the first or 8 meV in the second, and that gain is counted. One that runs out of steps may have up to 50 meV left. The size correction (after Kumagai and Oba) uses a static permittivity of 9.6 to 11.5 by axis.", "The remaining notes are on the crystal's structure and ground state.", "The gap in r²SCAN is typically 20 to 30% too narrow, by our tests."], "caution": "Some of these results are doubtful; see the notes after them.", "values": {"host_band_gap_eV": 4.3, "stable_charges": [2, 1, 0], "transition_levels": [{"charges": "+2/+1", "above_valence_band_eV": 0.46, "below_conduction_band_eV": 3.83}, {"charges": "+1/0", "above_valence_band_eV": 0.8, "below_conduction_band_eV": 3.5}], "capture_of_a_carrier": {"charge_before": 1, "captures": "electron", "zero_phonon_line_eV": 3.5, "relaxation_energy_eV": 0.97, "mean_phonon_energy_meV": 70, "huang_rhys_factor": 13.8, "classical_barrier_to_nonradiative_capture_eV": 1.66, "emission_peak_if_radiative_eV": 2.54, "emission_width_at_300_K_eV": 0.66}}, "structure": {"cell": {"a": 11.845, "b": 3.27, "c": 5.734, "beta": 118.32}, "sites": [["Y", "2a", 0, 0, 0], ["Al", "2a", 0.236, 0, 0.8851], ["Al", "2a", 0.4981, 0, 0.4855], ["Al", "2a", 0.7509, 0, 0.4139], ["N", "2a", 0.0531, 0, 0.6809], ["N", "2a", 0.3038, 0, 0.2897], ["N", "2a", 0.5733, 0, 0.2668], ["N", "2a", 0.7878, 0, 0.784]], "relaxed_in": "r²SCAN", "starting_structure": "an ordered model of a disordered alloy, made by putting other elements into a structure from the Materials Project or the Crystallography Open Database and relaxing it with the learned potential PET-OMat"}, "ground_state": {"method": "r²SCAN", "program": "our DFT code", "energy_above_hull_meV_per_atom": 276, "magnetic_order": "none"}, "notes_on_the_results": {"notes": ["VASP then relaxed the perfect cell and four of the defect's structures in DD-RSH-CAM, on the same lattice. The perfect cell's atoms moved by up to 0.01 Å, which gained 0.05 eV, and the defect's structures were given the same moves beforehand. The valence-band top is the perfect cell's highest level, moved by r²SCAN's step from its k-point to the true top. The gap of 4.30 eV is DD-RSH-CAM's by our DFT code on r²SCAN's structure, plus the 0.05 eV by which relaxing widened it at the cell's k-point. DD-RSH-CAM's share of exact exchange falls from 100% at short range to 20% at long range, which is the inverse of the crystal's electronic permittivity, and is half way between at 0.4 Å.", "With r²SCAN, VASP also relaxed the states that are stable or nearly so in a larger supercell, of 144 atoms whose images lie 12.4 Å apart, and corrected them likewise. That changed their energies by −0.19 eV at +2, −0.09 eV at +1 and −0.08 eV at 0. DD-RSH-CAM wasn't run in that cell, and its energies at those charges are given the same changes.", "As the Fermi level rises through the gap, the defect's charge goes from +2 to +1, then 0. (+2/+1) lies 0.46 eV above the valence-band top and 3.83 eV below the conduction-band bottom. (+1/0) lies 0.80 eV above the valence-band top and 3.50 eV below the conduction-band bottom. No negative state was found to be stable in the gap.", "Counting from the valence-band top, the study from r²SCAN's energies, in HSE06's gap of 3.7 eV, has (+1/0) at 0.50 eV. That puts (+1/0) 3.20 eV below HSE06's conduction-band bottom. That study's energy at a charge of +1 isn't plain r²SCAN's, whose self-interaction tends to spread a carrier. The trapped hole's energy is taken from its orbital, as calculated in the same structure without that carrier.", "At a charge of 0, it has 4 N at 1.87 to 1.94 Å, where Y had 4 N at 2.12 to 2.20 Å. At a charge of +1, with one unpaired electron and 74% of the atoms' spin on two N, it has 4 N at 1.88 Å, where Y had 4 N at 2.12 to 2.20 Å. At a charge of +2, it has 4 N at 1.83 to 1.88 Å, where Y had 4 N at 2.12 to 2.20 Å, and lies 0.4 Å off the site, and 2 N atoms have moved 0.8 Å towards the defect's site.", "The defect's own relaxation in DD-RSH-CAM gained 0.02 eV at +2, 0.02 eV at +1 and 0.01 eV at 0. With self-interaction taken out, the study in r²SCAN traps a hole 0.50 eV from the valence-band top, at a charge of +1. Methods can differ by half an eV or more on such a carrier, even on one structure.", "At a charge of +1 the defect can capture an electron from the conduction-band bottom, which frees 3.50 eV. The atoms then move, by 2.0 amu^½ Å in mass-weighted distance, and give 0.97 eV to phonons, so the emission peaks at 2.54 eV. Of that relaxation, 0.21 eV is the correction for the cell's size, mostly for the ions' polarisation beyond it. The motion and its forces are only those within the cell. By the forces that set off that motion, the phonons' mean energy is 70 meV, and so the Huang–Rhys factor is 14. That makes the band 0.61 eV wide at half its height in the cold, and 0.66 eV at 300 K. The two states' parabolas cross 1.7 eV up, which is the classical barrier to capture without light. Any error in DD-RSH-CAM's gap passes into these energies. Stiff modes rule the phonons' mean energy, so the Huang–Rhys factor is a lower bound. This hybrid's light wasn't checked against measurement.", "An electron that might trap itself beside it wasn't sought. Places off the site weren't searched at a charge of 0, and so small an ion may lie lower at one. This Al has no valence electron left to give once the defect's charge is 0, so at +2 the further holes are on the host's atoms, some of which may have formed a new bond. Only the nearest neighbours are listed, so longer bonds may be left out.", "In the study in r²SCAN, the last hole at a charge of +2 is bound hardly more deeply, if at all, than one that traps itself in the perfect crystal, which gains perhaps 0.18 eV with its self-interaction avoided. So it may belong or pass to the host, and that charge may not be stable."]}, "run_times": {"this_property": ["Our DFT code, r²SCAN DFPT permittivity and Born charges with their ground state (8 atoms, 96 k-points, further k-points of its own for the field's response): 7 s on 16 vCPUs (AMD EPYC).", "Our DFT code, RPA@r²SCAN dielectric matrix at one q-point with its ground state (8 atoms, 6 k-points, 877 empty bands, 150 eV screening cutoff): 14 s on 4 vCPUs (AMD EPYC).", "Our DFT code, DD-RSH-CAM single point (8 atoms, 108 k-points): 27 s on 16 vCPUs (AMD EPYC).", "Our DFT code, DD-RSH-CAM's screened stand-in single point with band energies (8 atoms, 108 k-points, bands at 3 k-points): 41 s on 16 vCPUs (AMD EPYC).", "Our DFT code, r²SCAN single point (8 atoms, 96 k-points): 4 s on 4 vCPUs (AMD EPYC).", "Our DFT code, HSE06 single point with band energies (8 atoms, 108 k-points, bands at 3 k-points): 39 s on 16 vCPUs (AMD EPYC).", "Our DFT code, r²SCAN single point with band energies (8 atoms, 225 k-points, bands at 4 k-points): 8 s on 4 vCPUs (AMD EPYC).", "Our DFT code, r²SCAN DFPT Γ-point phonons, permittivity and Born charges with their ground state (8 atoms, 96 k-points, further k-points of its own for the field's response): 10 s on 16 vCPUs (AMD EPYC).", "pydefect, finite-size charge corrections, 36 runs: 2 to 3 s each on 4 vCPUs, summing to 79 s.", "Its runs, timed or not, include those on the perfect crystal, and the semilocal search for the defect's structures."]}}